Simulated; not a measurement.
{"formula": "MgZrN2", "space_group": "I4_1/amd", "property": "point defect", "of": {"defect": "S on N's site"}, "method": {"name": "HSE06 supercell at one k-point, with the atoms held where r²SCAN left them after a search in PBEsol, and corrected for its size", "program": "VASP 6.6.1, with our DFT code for the band gap and the permittivities, and pydefect 0.10.1 for the correction", "known_error": "Twenty donors' levels were 0.13 eV from measured ones on average, but the eight deeper than 0.1 eV were 0.3 off and the worst 1.2."}, "notes": ["Charges from +1 to −1 were calculated, in a supercell of 80 atoms whose images lie 10.0 Å apart. There, at one mean-value k-point, away from Γ, VASP relaxed ten defect structures with PBEsol, and then, with r²SCAN, the best at each charge that the defect held. A relaxation stops, often at its first step in the second functional, once it is predicted to gain under 4 meV more in the first or 8 meV in the second, and that gain is counted. One that runs out of steps may have up to 50 meV left. The size correction (after Kumagai and Oba) uses a static permittivity of 42 to 56 by axis.", "Only the nearest neighbours are listed, so longer bonds may be left out.", "A shallow level's depth isn't the hybrid's own, since the model takes its mass and permittivity from the study in r²SCAN."], "caution": "Some of these results are doubtful; see the notes after them.", "values": {"host_band_gap_eV": 1.6, "stable_charges": [1, 0], "transition_levels": [{"charges": "+1/0", "above_valence_band_eV": 1.6, "below_conduction_band_eV": 0.0, "kind": "shallow donor"}]}, "structure": {"origin_choice": 2, "cell": {"a": 4.457, "c": 9.209}, "sites": [["Mg", "4a", 0, 0.75, 0.125], ["Zr", "4b", 0, 0.25, 0.375], ["N", "8e", 0, 0.25, 0.1347]], "relaxed_in": "r²SCAN", "starting_structure": "a calculated one from the Materials Project"}, "ground_state": {"method": "r²SCAN", "program": "our DFT code", "energy_above_hull_meV_per_atom": 0, "magnetic_order": "none"}, "notes_on_the_results": {"notes": ["VASP then ran HSE06 on two of the defect's structures and on the perfect cell, with the atoms held. Those are the states that were stable in r²SCAN or might become so, and the hybrid hasn't tested any other charge. The valence-band top is the perfect cell's highest level, moved by r²SCAN's step from its k-point to the true top, and the gap of 1.6 eV is HSE06's by our DFT code.", "As the Fermi level rises through the gap, the defect's charge goes from +1 to 0. (+1/0) is shallow: no deeper state of its electron was found, and a hydrogen-like model with a calculated band mass of 0.29 free-electron masses binds it by under 0.01 eV. No negative state was found to be stable in the gap.", "Counting from the valence-band top, the study from r²SCAN's energies, in the same gap, has (+1/0) shallow, under 0.01 eV from the conduction-band bottom by a hydrogen-like model.", "At a charge of +1, it has 3 Mg at 2.37 to 2.41 Å and 3 Zr at 2.45 to 2.53 Å, where N had 3 Zr at 2.22 Å and 3 Mg at 2.23 to 2.39 Å.", "In HSE06 some of the charge is in a band at a charge of 0, so that state is left out.", "At a charge of −1 the extra electrons spread widely from each of the search's usual starting structures that settled in PBEsol, whose conduction band lies too low. So four distorted starting structures were relaxed again at a k-point where that band lies 0.55 eV higher. None gave a settled structure with those electrons localised in the gap. A DX centre isn't ruled out.", "These further numbers aren't settled. A state at a charge of 0 isn't counted, since some of the charge is in a band. If it is counted, then by HSE06's own states, at +1 and 0, (+1/0) lies 0.58 eV inside the conduction band. The energy of so spread an electron depends on the cell. At its one k-point, the perfect crystal's lowest empty level lies 0.80 eV above the conduction-band bottom, and the electron gains up to 0.14 eV by exchange with itself.", "The remaining notes are on the crystal's structure and ground state.", "At its size, the gap in r²SCAN is typically 20 to 40% too narrow, by our tests, and can be under half the real one."]}, "run_times": {"this_property": ["Our DFT code, r²SCAN single point (8 atoms, 5×5×5 k-mesh): 2 s on 4 vCPUs (AMD EPYC 9R45).", "Our DFT code, HSE06 single point (8 atoms, 147 k-points): 9.7 min on 16 vCPUs (Intel Xeon).", "Our DFT code, r²SCAN single point with band energies (8 atoms, 245 k-points, bands at 4 k-points): 4 s on 4 vCPUs (Intel Xeon 6975P-C).", "Our DFT code, r²SCAN DFPT Γ-point phonons, permittivity and Born charges with their ground state (8 atoms, 245 k-points, 980-point k-mesh for the density and further k-points of its own for the field's response): 32 s on 16 vCPUs (Intel Xeon).", "pydefect, finite-size charge corrections, 10 runs: 2 to 3 s each on 4 vCPUs, summing to 23 s.", "Its runs, timed or not, include those on the perfect crystal, and the semilocal search for the defect's structures."]}}